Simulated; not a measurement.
{"formula": "C8H6O5Pb", "space_group": "P2_1/c", "property": "relaxed structure and formation energy", "method": {"name": "r²SCAN+rVV10", "program": "our DFT code", "known_error": "On molecular and organic crystals with hydrogen in our tests, none with a Hubbard U, it put 14 formation energies 0.1 eV per atom below their measured enthalpies, and made volumes 5% too small, on average. Its competing phases and elements may have used any of our builds. Put on one zero, their energies agreed within 0.13 meV per atom in nine of ten, but about one magnetic run in fifty ended in another state."}, "notes": ["The values with spin–orbit coupling rest on a further run, with no atom moved. All the others leave it out. In our tests on six compounds, our DFT code and VASP differed by 0.01 eV per atom on average in the coupling's effect on the formation energy.", "The hull is built from a list of measured and predicted phases of these elements, in the same method. Most of those were relaxed by a learned potential and then loosely by DFT, which in a few left the potential's cell as it was.", "Without spin–orbit coupling, which lowers free atoms of Tl, Pb, Bi and Po, the cohesive energy is too high.", "The formation energy leaves out zero-point energy, which matters with so much hydrogen.", "An organic compound can lie far above the hull and still keep, since its bonds change only over high barriers.", "The groups are judged by their atoms' distances, and leave out bonds to metals.", "A label such as H1 counts that element's sites, in the structure's order.", "The formation energy is relative to fcc Pb, H₂ molecules, graphite and O₂ molecules.", "Our list of phases has no other structure of this formula, so none was compared.", "The gap in r²SCAN+rVV10 is typically 20 to 30% too narrow, by our tests."], "values": {"formation_energy_eV_per_atom": -0.607, "energy_above_hull_meV_per_atom": 134, "cohesive_energy_eV_per_atom": 5.26, "band_gap_eV": 3.39, "gap_is_direct": false, "least_direct_gap_eV": 3.42, "density_g_per_cm3": 3.18, "volume_Å3_per_atom": 10.17, "magnetic_order": "none", "formation_energy_with_spin_orbit_eV_per_atom": -0.59, "band_gap_with_spin_orbit_eV": 3.36, "least_direct_gap_with_spin_orbit_eV": 3.39, "covalent_groups_of_non_metals_per_formula_unit": {"H2O": 1, "C8H4O4": 1}, "dimensions_of_bonding": 3, "is_polar": false, "nearest_neighbours_Å": {"H–O": 0.98, "H–C": 1.08, "C–O": 1.26, "C–C": 1.38, "Pb–O": 2.46}, "neighbours": {"Pb": "8 O at 2.46 to 2.83 Å", "H1 and H2": "1 O at 0.98 to 0.99 Å, facing 1 O at 1.67 to 1.73 Å (O–H···O 166 to 168°)", "H3, H4, H5 and H6": "1 C at 1.08 to 1.09 Å", "C1 and C2": "2 O at 1.26 to 1.28 Å (121 to 124° apart) and 1 C at 1.49 Å", "C3 and C4": "3 C at 1.39 to 1.49 Å", "C5, C6, C7 and C8": "1 H at 1.08 to 1.09 Å and 2 C at 1.38 to 1.40 Å (C–C–C 120°)", "O1": "2 H at 0.98 and 0.99 Å (108° apart) and 2 Pb at 2.55 and 2.73 Å (Pb–O–Pb 98°)", "O2, O3 and O4": "1 C at 1.26 to 1.28 Å and 2 Pb at 2.46 to 2.83 Å", "O5": "1 C at 1.26 Å"}, "shortest_distances_of_other_pairs_Å": {"Pb–C": 2.91, "Pb–Pb": 3.99}, "lowest_mixture_of_other_formulas": [{"formula": "C", "share_of_atoms": 0.358}, {"formula": "H2O", "space_group": "R-3", "share_of_atoms": 0.35, "formation_energy_eV_per_atom": -1.067, "structure_is_from": "the Materials Project"}, {"formula": "Pb3(CO3)2(OH)2", "space_group": "C2", "share_of_atoms": 0.25, "formation_energy_eV_per_atom": -1.428, "structure_is_from": "our own calculations"}, {"formula": "CH4", "space_group": "I-43m", "share_of_atoms": 0.042, "formation_energy_eV_per_atom": -0.258, "structure_is_from": "the Materials Project"}], "energy_above_that_mixture_meV_per_atom": 134}, "structure": {"cell": {"a": 10.627, "b": 7.429, "c": 10.901, "beta": 109.09}, "sites": [["Pb", "4e", 0.0348, 0.0289, 0.2021], ["H", "4e", 0.0804, 0.0948, 0.589], ["H", "4e", 0.0741, 0.6362, 0.9808], ["H", "4e", 0.323, -0.0015, 0.2163], ["H", "4e", 0.3422, 0.72, 0.95], ["H", "4e", 0.4179, 0.2254, 0.4138], ["H", "4e", 0.4388, 0.5041, 0.1478], ["C", "4e", 0.2158, 0.1141, 0.9706], ["C", "4e", 0.2338, 0.6326, 0.2068], ["C", "4e", 0.3559, 0.1377, 0.057], ["C", "4e", 0.3766, 0.642, 0.29], ["C", "4e", 0.3959, 0.063, 0.181], ["C", "4e", 0.4164, 0.7211, 0.4133], ["C", "4e", 0.4501, 0.2193, 0.011], ["C", "4e", 0.4715, 0.5653, 0.2431], ["O", "4e", 0.0032, 0.1598, 0.5983], ["O", "4e", 0.1407, 0.0097, 0.0091], ["O", "4e", 0.1469, 0.7005, 0.2506], ["O", "4e", 0.1758, 0.1863, 0.8602], ["O", "4e", 0.2065, 0.5567, 0.0978]], "relaxed_in": "r²SCAN+rVV10", "before_relaxation": {"source": "a measured one from the Crystallography Open Database", "space_group": "P2_1/c", "cell": {"a": 10.666, "b": 7.504, "c": 11.126, "beta": 109.4}, "sites": [["Pb", "4e", 0.0317, 0.0292, 0.1991], ["H", "4e", 0.063, 0.119, 0.568], ["H", "4e", 0.064, 0.646, 0.9781], ["H", "4e", 0.3316, 0.0138, 0.2081], ["H", "4e", 0.3513, 0.7246, 0.9429], ["H", "4e", 0.4237, 0.2223, 0.4318], ["H", "4e", 0.4446, 0.5156, 0.1639], ["C", "4e", 0.2154, 0.1169, 0.9704], ["C", "4e", 0.2329, 0.6342, 0.2095], ["C", "4e", 0.357, 0.1393, 0.0557], ["C", "4e", 0.376, 0.6435, 0.2918], ["C", "4e", 0.3961, 0.0655, 0.177], ["C", "4e", 0.4154, 0.7218, 0.4121], ["C", "4e", 0.4509, 0.2214, 0.0129], ["C", "4e", 0.4708, 0.5668, 0.2466], ["O", "4e", 0.0015, 0.1585, 0.6003], ["O", "4e", 0.14, 0.0149, 0.0068], ["O", "4e", 0.1458, 0.6999, 0.2518], ["O", "4e", 0.176, 0.1879, 0.862], ["O", "4e", 0.2061, 0.5603, 0.1012]]}}, "measured": ["Measured at 150 K: a = 10.666 Å, b = 7.504 Å, c = 11.126 Å and β = 109.40° (Dale et al., Acta Crystallographica C, 2004; COD 2013747). The relaxed volume is 3.2% smaller. In the measured cell, the relaxed fractional coordinates put every atom but H within 0.05 Å of its measured place, and every H within 0.31 Å. A measured place of H is often rough, above all where it was found with X-rays, which hardly see H and put it too near the atom that it is bonded to."], "notes_on_the_results": {"notes": ["DFT reaches this structure both by itself and after a learned potential has taken the relaxation's first steps. No distortion of lower symmetry was looked for, except any that an order of spins or orbitals brings, so the crystal may be unstable against one.", "Through its 8 O, Pb shares faces with 2 Pb, and an edge with 1 Pb. That count leaves out C.", "No moments survive from a start with parallel spins.", "The band gap is indirect, from a point near k = (0.49, 0.36, 0) to Γ. The least direct gap lies at Γ. Here k is in the reciprocal axes of the conventional cell."]}, "run_times": {"relaxation_and_ground_state": ["The learned potential PET-MAD, first guess at the structure, which DFT may not use (80 atoms): 48 s on 4 vCPUs (AMD EPYC).", "Our DFT code, r²SCAN+rVV10 single point, 3 runs (80 atoms): from 6 s (12 k-points) to 25 s (18 k-points, spin-polarised) on 16 vCPUs (AMD EPYC), summing to 51 s.", "Our DFT code, r²SCAN+rVV10 relaxation, 3 runs (80 atoms): from 26 s (12 k-points, 9 steps) to 40 s (18 k-points, 12 steps) on 16 vCPUs (AMD EPYC), summing to 93 s.", "Our DFT code, r²SCAN+rVV10 single point with band energies, 3 runs (80 atoms, 18 k-points): from 19 s (bands at 26 k-points) to 31 s (bands at 60 k-points) on 16 vCPUs (AMD EPYC), summing to 72 s.", "Our DFT code, r²SCAN+rVV10+SOC single point with band energies (80 atoms, 12 k-points, bands at 15 k-points): 48 s on 16 vCPUs (AMD EPYC).", "Together these used 74 vCPU-minutes."]}}